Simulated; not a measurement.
{"formula": "CaRh2", "space_group": "Fd-3m", "property": "orbital make-up of the electronic states", "method": {"name": "r²SCAN, with Löwdin's projections of the states", "program": "our DFT code", "known_error": "In our tests on 61 crystals, our DFT code and VASP agreed within 0.05 eV on a centre and 1 point on a share nine times in ten, but another choice of orbitals often changes a share by 10 to 60% of itself, and typically moves a centre by 0.1 eV, or by 0.3 for an early metal's d and 0.7 for a metal's p."}, "notes": ["Our DFT code projects the states on free atoms' orbitals, made orthogonal by Löwdin's method, and our own script averages over energy, so counts and shares are approximate.", "A shell's centre is the mean energy of the middle 80% of its filled states, over all its element's atoms, and its marks are the means around their 10% and 90% points. Its count includes its share of the bonds, so a formally empty shell has one too.", "Energies are from the Fermi level, and states are counted down to −12 eV. A shell may have gaps between its marks, so its centre is a mean and needn't be a level. Weight in a distant band can pull a mark far out, and the centre too.", "Densities of states are of both spins, and are converged to about 5%, except beside narrow peaks and in dips. Those at the Fermi level are averaged over about 0.1 eV, so beside a steep edge they take in its tail.", "The rest of the states lies in shells that aren't named, such as most elements' outer s, or in no orbital, as between the atoms. Most metals' empty p shells aren't projected on, so their neighbours' counts and shares take in part of that weight.", "The empty d shell of Ca is projected on for the shares, and not for the counts.", "The d shell of Ca is wide enough to take in part of the neighbours' states, so its weight at the Fermi level can be too high.", "The remaining notes are on the crystal's structure and ground state.", "A real form can lie above another if it is made at high pressure or temperature. DFT can also misrank two forms, as r²SCAN puts rutile above anatase, and hcp Co above bcc."], "caution": "The crystal's structure or ground state is in some doubt; see the notes after the results.", "values": {"filled_shells": {"Rh 4d": {"electrons_per_atom": 8.5, "centre_eV": -2.16, "lower_mark_eV": -3.9, "upper_mark_eV": -0.4}}, "states_at_the_fermi_level_per_eV_per_atom": 1.13, "mean_states_per_eV_per_atom_in_ranges_from_the_fermi_level": {"−1.5 to 0 eV": 1.48, "−0.3 to 0 eV": 1.04, "0 to 0.3 eV": 0.71, "0 to 1.5 eV": 0.54}, "shares_at_the_fermi_level_percent": {"Rh 4d": 90, "Ca 3d": 3, "the rest": 6}, "states_at_the_fermi_level_per_eV_per_atom_of_its_element": {"Ca 3d": 0.12, "Rh 4d": 1.54}}, "structure": {"origin_choice": 2, "cell": {"a": 7.502}, "sites": [["Ca", "8a", 0.125, 0.125, 0.125], ["Rh", "16d", 0.5, 0.5, 0.5]], "relaxed_in": "r²SCAN", "starting_structure": "a calculated one from the Materials Project"}, "ground_state": {"method": "r²SCAN", "program": "our DFT code", "energy_above_hull_meV_per_atom": 7, "magnetic_order": "none"}, "notes_on_the_results": {"notes": ["Within 1.5 eV of the Fermi level the density of states, per eV and atom and averaged over about 0.1 eV, is highest (2.47) at −0.50 eV. It stays above half of that from −1.33 to −0.33 eV. Within 1.5 eV of the Fermi level it is lowest (0.35) at +0.95 eV.", "The remaining notes are on the crystal's structure and ground state.", "The crystal lies 7 meV per atom above another structure of this formula, one built by analogy with a form of Ca₂RhAl₃, in space group P6_3/mmc."]}, "run_times": {"this_property": ["Our DFT code, r²SCAN single point with density of states, 2 runs (6 atoms, 8×8×8 k-mesh, 15×15×15 k-mesh for the density of states): 8 s each on 4 vCPUs (AMD EPYC).", "Of these, the runs added for the analysis of the shells used 32 vCPU-seconds.", "Of these, the runs added for the analysis of the Fermi level used 32 vCPU-seconds."]}}